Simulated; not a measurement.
{"formula": "C5H13ClN2O2S", "space_group": "P2_1/m", "property": "spin–orbit splittings at the band edges", "method": {"name": "r²SCAN with spin–orbit coupling", "program": "dft", "known_error": "In our tests on 11 semiconductors with no atom heavier than tellurium, r²SCAN's split-off energies were typically 5% under the measured ones (in Carrier and Wei, arXiv:cond-mat/0403409), while its gaps are usually too narrow, and its spin splittings have had only one test against measurement (Sakano et al., arXiv:1205.3005)."}, "notes": ["The bands, and so the gap, were made self-consistent with spin–orbit coupling, with no atom moved.", "The crystal has an inversion, which with time reversal keeps every level twofold, so no band's spins are split.", "Coordinates of k are in the reciprocal axes of the conventional cell.", "The remaining notes are on the crystal's structure and ground state.", "In a crystal of molecules, the gap in r²SCAN+rVV10 was typically 35 to 45% narrower than by G₀W₀ in our tests."], "values": {"r²SCAN_gap_without_the_coupling_eV": 5.94, "r²SCAN_gap_with_the_coupling_eV": 5.94, "valence_top_at": "near k = (0, 0.33, 0)", "conduction_bottom_at": "Γ", "valence_spin_splitting_meV": 0, "valence_spin_splitting_coefficient_α_eV_Å": 0, "conduction_spin_splitting_meV": 0, "conduction_spin_splitting_coefficient_α_eV_Å": 0}, "structure": {"cell": {"a": 5.996, "b": 9.018, "c": 7.88, "beta": 101.17}, "sites": [["C", "2e", 0.1091, 0.25, 0.497], ["C", "4f", 0.2487, 0.6134, 0.2861], ["C", "4f", 0.3803, 0.6143, 0.1409], ["H", "2e", 0.1778, 0.25, 0.3781], ["H", "2e", 0.5685, 0.25, 0.0579], ["H", "2e", 0.8421, 0.25, 0.0264], ["H", "4f", 0.0667, 0.6021, 0.2316], ["H", "4f", 0.16, 0.1498, 0.5718], ["H", "4f", 0.3045, 0.5181, 0.368], ["H", "4f", 0.3302, 0.5177, 0.0595], ["H", "4f", 0.4368, 0.1123, 0.8109], ["O", "4f", 0.257, 0.6124, 0.6575], ["N", "2e", 0.6705, 0.25, 0.9664], ["N", "2e", 0.7036, 0.25, 0.6096], ["S", "2e", 0.8107, 0.25, 0.4313], ["Cl", "2e", 0.1928, 0.25, 0.0684]], "relaxed_in": "r²SCAN+rVV10", "starting_structure": "a measured one from the Crystallography Open Database"}, "ground_state": {"method": "r²SCAN+rVV10", "program": "dft", "energy_above_hull_meV_per_atom": 175, "magnetic_order": "none"}, "notes_on_the_results": {"notes": ["Without the coupling, neither edge is a threefold level that lies clear of the other bands, so no split-off energy is given."]}, "run_times": {"this_property": ["r²SCAN single point (48 atoms, 24 k-points): 7 s on 4 vCPUs (AMD EPYC).", "r²SCAN single point (48 atoms, 96 k-points): 14 s on 16 vCPUs (Intel Xeon).", "r²SCAN single point with band energies, 2 runs (48 atoms, 24 k-points): 4 s (bands at 14 k-points) and 35 s (bands at 78 k-points) on 16 vCPUs.", "r²SCAN+SOC single point with band energies (48 atoms, 24 k-points, with a search for the band edges over many further k-points): 32 s on 16 vCPUs (Intel Xeon).", "Together these used 23 vCPU-minutes."]}}